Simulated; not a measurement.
{"material": "amorphous SiO₂/largely crystalline HfO₂ with an oxide layer of 50% Ac and 50% Zr", "family": "dipole layers between amorphous silica and largely crystalline hafnia", "design": {"dopant": "Zr", "codopant": "Ac", "share": 50}, "added_cations_1e14_per_cm2": {"Ac": 3.63, "Zr": 3.63}, "method": "Learned potentials made this structure. NEP89 quenched the two films, and PET-MAD relaxed them, and then, with every mass set to 25 u, melted the middle of the stack at 5000 K, held it at 3200 K for 4.5 ps, cooled it to 1400 K in 9 ps and then to 100 K, and relaxed it. r²SCAN at 500 eV (PAW, Γ point, dipole correction) then relaxed it for up to 12 steps, towards 0.12 eV/Å. Atoms tagged 0 stayed where the potentials put them, and those tagged 2 moved as one body. The undoped stacks' and crystalline oxides' values were calculated beforehand in the DFT code, with the same PAW files. A threshold shift is the vacuum step of a blank, which is the same stack with a layer of HfO₂, less this stack's.", "check_against_measurements": "This method missed its check: for six elements, differences between mean shifts were 0.32 V off, where 0.25 was allowed and predicting no change gives 0.44. That supports a large change's direction, and not its size. The other quantities are unchecked. No measured shift was compared for Ac. No measured shift was compared for Zr.", "limits": "There is no silicon channel, gate metal or fixed charge, and the layer was put at the interface by hand. The potentials have no explicit long-range electrostatics. PET-MAD's energies favour large dipoles more than r²SCAN's do, so it probably exaggerates differences between layers. The slab's free faces can set its gap. The melt's height is fixed by an assumed volume for each oxide, which the added thickness mostly repeats.", "note": "This is one small glass. Its step scatters from glass to glass by 0.6 to 1.2 V, depending on the layer, so only the mean of many is a prediction. A state's shares are as the DFT code divides it among the atoms, and another division would give other shares.", "zero_of_the_shifts": "The blank only adds HfO₂ to HfO₂, which should shift nothing, yet its vacuum step lies 0.26 ± 0.05 V from that of the stack with no layer, for an unknown cause. So the zero of these shifts is unsure by about that much, and those from the blank were mostly more negative than the measured ones.", "threshold_shift_of_all_cells_V": {"mean": -0.488, "standard_error": 0.071, "cells": 126, "mean_from_the_stack_with_no_layer": -0.225}, "r2SCAN": {"vacuum_step_hafnia_less_silica_eV": -2.131, "slab_gap_eV": 2.908, "highest_filled_state_shares": {"O": 0.95, "Si": 0.04, "Hf": 0.0, "Zr": 0.0, "Ac": 0.01}, "lowest_empty_state_shares": {"O": 0.4, "Si": 0.0, "Hf": 0.6, "Zr": 0.01, "Ac": 0.0}, "threshold_shift_V": 0.742, "largest_force_left_eV_per_angstrom": 0.634, "dopants": {"Ac": {"effective_coordination_number": 6.26, "oxygen_bond_angstrom": 2.572, "share_of_its_oxygens_on_Si": 0.77, "share_of_its_oxygens_on_Hf": 0.23}, "Zr": {"effective_coordination_number": 5.08, "oxygen_bond_angstrom": 2.092, "share_of_its_oxygens_on_Si": 0.18, "share_of_its_oxygens_on_Hf": 0.77}}, "Si_O_Si_bridges": 41, "oxygens_on_one_Si": 14, "O_O_bonds": 0}, "structure_from_the_learned_potentials": {"cell_angstrom": [10.5, 10.5, 29.0], "elements": "O O O Si O O Si Si O O O O O O Si O O Si Si O O O Si O O Si Si Si Si O O O Si Si O O O O O O O O O Si O Si O O O O O O Si Si Si O Si O Si O Si O O Si O Si Si O O O O O O O Hf O O O Hf O O O Hf O O O O Hf Hf Hf O Hf Hf Hf O Hf Hf O Hf O Hf Hf O O O Hf Hf O O O O O Hf O O O Hf O O O Hf Hf O Hf O Hf Hf O O O O O O O O O Hf O O O O O O O Zr Zr O Ac O Zr Ac O O O O Ac O O O Ac Zr O O O O O", "tags": "0010101110110011100001100000111101010111100011001100110001111111000011002121222112111212221121211121112122122111121222122221211111122211222212121111111111111111111111", "positions_angstrom": [[1.993, 1.491, 8.725], [4.124, 2.274, 7.328], [0.096, 10.186, 11.697], [9.264, 4.665, 5.803], [8.734, 9.261, 9.996], [5.684, 2.677, 5.296], [4.62, 10.03, 9.413], [3.142, 7.032, 13.014], [5.46, 0.698, 10.058], [8.797, 4.752, 7.358], [6.606, 8.537, 11.809], [1.166, 5.815, 9.677], [2.145, 7.383, 7.788], [10.11, 0.345, 8.48], [6.305, 4.738, 10.688], [9.396, 7.848, 11.967], [3.606, 3.468, 9.529], [0.971, 0.713, 7.717], [4.201, 2.12, 5.722], [4.209, 0.537, 5.36], [8.827, 8.846, 5.813], [5.183, 3.82, 11.463], [8.612, 0.087, 9.042], [0.707, 1.694, 6.434], [6.186, 9.282, 5.792], [2.077, 8.446, 6.555], [9.853, 7.606, 6.123], [4.667, 9.713, 6.181], [3.645, 3.362, 11.117], [2.238, 0.042, 13.143], [7.639, 4.52, 11.622], [6.578, 4.437, 9.131], [0.854, 7.152, 8.752], [9.096, 3.782, 11.197], [7.365, 2.613, 7.427], [8.949, 5.653, 15.633], [4.688, 10.034, 7.769], [5.145, 8.495, 9.663], [1.676, 7.83, 19.588], [0.67, 8.247, 9.941], [2.465, 4.357, 11.584], [10.065, 7.369, 7.749], [2.804, 2.816, 5.149], [7.881, 3.848, 8.345], [3.285, 10.085, 10.505], [9.411, 9.794, 16.35], [1.689, 9.894, 7.16], [1.978, 3.761, 7.426], [10.32, 4.79, 11.667], [4.025, 7.729, 11.886], [3.549, 8.567, 5.88], [7.71, 10.076, 7.816], [3.346, 0.314, 11.962], [1.263, 5.392, 11.243], [2.926, 2.761, 8.295], [8.186, 3.61, 5.13], [1.425, 3.113, 6.041], [5.844, 6.246, 10.851], [7.961, 8.325, 12.713], [9.254, 10.309, 17.929], [5.408, 7.765, 11.044], [9.178, 2.493, 12.13], [8.269, 9.82, 13.221], [10.052, 8.949, 10.884], [9.304, 6.249, 5.387], [7.235, 2.443, 5.805], [7.643, 9.903, 6.206], [7.726, 0.898, 5.514], [8.082, 1.278, 9.906], [4.03, 5.998, 13.893], [0.268, 4.088, 5.47], [0.856, 7.983, 5.572], [8.233, 4.787, 23.817], [9.552, 4.801, 20.292], [1.689, 3.034, 23.441], [8.689, 0.498, 15.557], [8.231, 1.288, 23.813], [0.217, 10.036, 22.056], [9.604, 8.285, 22.342], [3.898, 4.602, 16.254], [9.126, 1.239, 20.1], [0.215, 3.037, 22.054], [7.997, 6.68, 17.306], [1.449, 1.485, 20.154], [6.365, 2.877, 19.093], [2.94, 10.042, 21.858], [4.26, 8.306, 20.067], [1.69, 10.036, 23.443], [1.69, 6.534, 23.437], [6.94, 6.535, 23.445], [5.948, 0.711, 16.735], [5.292, 1.254, 18.55], [4.356, 8.287, 22.34], [5.163, 8.56, 18.146], [2.984, 8.287, 23.809], [8.23, 9.767, 19.661], [0.08, 6.49, 19.677], [2.667, 8.086, 14.189], [6.936, 3.035, 23.442], [3.939, 10.152, 18.247], [8.186, 3.47, 19.644], [2.696, 3.131, 19.754], [0.541, 1.286, 23.869], [7.151, 8.194, 18.42], [2.984, 4.785, 23.808], [9.603, 1.286, 22.342], [2.722, 2.956, 16.352], [5.792, 8.289, 23.87], [5.466, 3.034, 22.052], [1.281, 10.325, 18.256], [9.273, 2.939, 18.025], [0.3, 9.645, 15.49], [7.187, 1.856, 15.647], [2.942, 6.537, 21.854], [3.972, 1.351, 20.198], [5.468, 6.537, 22.055], [4.351, 1.285, 22.342], [0.543, 4.788, 23.867], [1.409, 2.885, 17.934], [8.191, 10.036, 21.858], [6.939, 10.036, 23.442], [9.602, 4.786, 22.342], [8.234, 8.286, 23.815], [5.512, 4.558, 17.845], [0.543, 8.283, 23.868], [3.202, 6.49, 19.779], [0.135, 1.364, 18.659], [9.876, 6.024, 17.92], [1.58, 6.304, 15.956], [1.07, 3.4, 15.34], [7.333, 5.162, 18.67], [8.19, 6.536, 21.859], [0.218, 6.535, 22.048], [5.792, 4.785, 23.866], [6.368, 10.333, 19.424], [4.227, 4.694, 20.096], [4.355, 4.785, 22.338], [5.79, 1.285, 23.868], [2.937, 3.031, 21.855], [2.982, 1.287, 23.818], [4.63, 10.401, 12.99], [8.188, 3.039, 21.858], [1.697, 5.101, 19.639], [5.47, 10.037, 22.049], [2.552, 10.05, 19.706], [10.044, 4.12, 16.445], [3.967, 2.906, 18.098], [6.89, 4.919, 14.328], [9.459, 8.209, 20.171], [3.6, 9.991, 14.708], [6.896, 0.969, 11.865], [6.51, 2.335, 13.917], [6.245, 6.14, 16.467], [6.391, 3.519, 16.454], [4.232, 6.635, 18.01], [10.462, 7.358, 14.517], [7.76, 7.119, 13.738], [3.367, 1.941, 11.787], [1.679, 6.559, 12.365], [10.419, 0.996, 13.585], [3.478, 6.587, 15.861], [4.371, 8.563, 16.143], [8.984, 3.695, 9.584], [8.819, 8.29, 16.282], [8.824, 3.127, 15.28], [3.158, 1.186, 15.587]]}, "structure_after_r2SCAN": {"cell_angstrom": [10.5, 10.5, 29.0], "elements": "O O O Si O O Si Si O O O O O O Si O O Si Si O O O Si O O Si Si Si Si O O O Si Si O O O O O O O O O Si O Si O O O O O O Si Si Si O Si O Si O Si O O Si O Si Si O O O O O O O Hf O O O Hf O O O Hf O O O O Hf Hf Hf O Hf Hf Hf O Hf Hf O Hf O Hf Hf O O O Hf Hf O O O O O Hf O O O Hf O O O Hf Hf O Hf O Hf Hf O O O O O O O O O Hf O O O O O O O Zr Zr O Ac O Zr Ac O O O O Ac O O O Ac Zr O O O O O", "tags": "0010101110110011100001100000111101010111100011001100110001111111000011002121222112111212221121211121112122122111121222122221211111122211222212121111111111111111111111", "positions_angstrom": [[1.993, 1.491, 8.725], [4.124, 2.274, 7.328], [0.172, 9.856, 11.915], [9.264, 4.665, 5.803], [8.69, 9.513, 10.14], [5.684, 2.677, 5.296], [4.611, 9.988, 9.404], [3.048, 7.058, 12.931], [5.524, 0.599, 10.037], [8.797, 4.752, 7.358], [6.46, 8.598, 11.732], [1.128, 5.827, 9.692], [2.145, 7.383, 7.788], [10.11, 0.345, 8.48], [6.315, 4.74, 10.644], [9.194, 7.629, 11.709], [3.592, 3.487, 9.527], [0.971, 0.713, 7.717], [4.201, 2.12, 5.722], [4.209, 0.537, 5.36], [8.827, 8.846, 5.813], [5.058, 4.09, 11.478], [8.592, 0.202, 9.007], [0.707, 1.694, 6.434], [6.186, 9.282, 5.792], [2.077, 8.446, 6.555], [9.853, 7.606, 6.123], [4.667, 9.713, 6.181], [3.605, 3.417, 11.117], [2.263, 0.176, 13.126], [7.571, 4.302, 11.607], [6.544, 4.395, 9.097], [0.854, 7.152, 8.752], [9.084, 3.689, 11.184], [7.365, 2.613, 7.427], [8.392, 5.386, 15.495], [4.688, 10.034, 7.769], [5.052, 8.412, 9.546], [1.138, 7.605, 19.44], [0.598, 8.28, 9.881], [2.334, 4.292, 11.588], [10.065, 7.369, 7.749], [2.804, 2.816, 5.149], [7.881, 3.848, 8.345], [3.325, 10.09, 10.545], [8.753, 9.567, 16.209], [1.689, 9.894, 7.16], [1.978, 3.761, 7.426], [10.23, 4.775, 11.685], [3.966, 7.51, 11.71], [3.549, 8.567, 5.88], [7.71, 10.076, 7.816], [3.42, 0.347, 11.997], [1.168, 5.374, 11.254], [2.926, 2.761, 8.295], [8.186, 3.61, 5.13], [1.425, 3.113, 6.041], [6.113, 6.31, 10.758], [7.826, 8.149, 12.538], [8.672, 10.077, 17.806], [5.364, 7.715, 10.929], [9.268, 2.362, 12.051], [8.304, 9.532, 13.184], [9.983, 8.864, 10.898], [9.304, 6.249, 5.387], [7.235, 2.443, 5.805], [7.643, 9.903, 6.206], [7.726, 0.898, 5.514], [8.023, 1.454, 9.754], [3.862, 5.939, 13.801], [0.268, 4.088, 5.47], [0.856, 7.983, 5.572], [7.648, 4.569, 23.643], [8.98, 4.585, 20.129], [1.104, 2.816, 23.267], [7.791, 0.131, 15.479], [7.646, 1.07, 23.638], [-0.368, 9.817, 21.881], [9.019, 8.066, 22.168], [3.429, 4.504, 16.12], [8.585, 0.979, 19.978], [-0.37, 2.818, 21.88], [7.478, 6.423, 17.117], [0.898, 1.273, 19.997], [5.804, 2.55, 18.839], [2.355, 9.824, 21.684], [3.694, 8.104, 19.982], [1.104, 9.817, 23.269], [1.105, 6.316, 23.262], [6.355, 6.316, 23.27], [4.9, 0.663, 16.122], [4.578, 1.054, 18.213], [3.77, 8.069, 22.165], [4.738, 8.354, 18.139], [2.399, 8.069, 23.635], [7.674, 9.515, 19.476], [-0.47, 6.261, 19.511], [2.743, 8.17, 14.084], [6.351, 2.816, 23.267], [3.345, 9.887, 18.088], [7.576, 3.244, 19.468], [2.111, 2.925, 19.574], [-0.044, 1.068, 23.695], [6.705, 7.874, 18.416], [2.399, 4.566, 23.633], [9.018, 1.067, 22.168], [2.134, 2.951, 16.184], [5.207, 8.071, 23.695], [4.88, 2.816, 21.877], [0.673, 10.056, 18.148], [8.698, 2.687, 17.94], [-0.302, 9.552, 15.471], [6.582, 1.714, 15.366], [2.357, 6.318, 21.679], [3.445, 1.149, 19.976], [4.883, 6.319, 21.881], [3.766, 1.066, 22.167], [-0.042, 4.57, 23.693], [0.816, 2.676, 17.76], [7.606, 9.817, 21.684], [6.354, 9.817, 23.267], [9.016, 4.567, 22.168], [7.649, 8.067, 23.641], [4.974, 4.348, 17.638], [-0.042, 8.064, 23.694], [2.657, 6.273, 19.601], [-0.43, 1.133, 18.526], [9.36, 5.782, 17.764], [1.401, 6.539, 15.889], [0.559, 3.575, 15.178], [6.786, 4.902, 18.502], [7.605, 6.317, 21.685], [-0.367, 6.316, 21.873], [5.206, 4.567, 23.692], [5.828, 10.133, 18.928], [3.643, 4.466, 19.98], [3.77, 4.567, 22.163], [5.204, 1.066, 23.694], [2.352, 2.813, 21.68], [2.397, 1.069, 23.643], [4.638, 10.381, 13.076], [7.602, 2.821, 21.683], [1.149, 4.883, 19.458], [4.885, 9.818, 21.874], [1.97, 9.786, 19.532], [9.439, 3.872, 16.326], [3.381, 2.768, 17.923], [6.321, 4.837, 14.04], [8.942, 8.005, 20.023], [3.554, 10.12, 14.811], [7.012, 0.795, 11.786], [6.152, 2.322, 13.623], [5.709, 5.967, 16.299], [5.906, 3.36, 16.25], [3.836, 6.43, 17.959], [10.114, 7.22, 14.447], [7.539, 6.909, 13.501], [3.539, 1.97, 11.772], [1.559, 6.566, 12.357], [10.389, 0.828, 13.663], [3.3, 6.586, 15.737], [4.23, 8.451, 16.176], [9.01, 3.765, 9.565], [8.28, 8.02, 16.172], [8.418, 2.713, 15.186], [2.32, 1.142, 15.498]]}, "run_times": ["melt and quench of 2 cells with the learned potential PET-MAD, 64 runs (166 atoms): 3,029 to 5,940 s each on 4 vCPUs (AMD EPYC, Intel Xeon).", "r²SCAN relaxation, 128 runs (166 atoms): 300 to 3,095 s each on 16 vCPUs (AMD EPYC, Intel Xeon).", "HSE06 single point, 4 runs (166 atoms): 790 to 1,558 s each on 16 vCPUs (AMD EPYC, Intel Xeon)."]}